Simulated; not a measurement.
{"material": "amorphous SiO₂/largely crystalline HfO₂ with an oxide layer of 75% Ca and 25% Sn", "family": "dipole layers between amorphous silica and largely crystalline hafnia", "design": {"dopant": "Sn", "codopant": "Ca", "share": 75}, "added_cations_1e14_per_cm2": {"Ca": 5.44, "Sn": 1.81}, "method": "Learned potentials made this structure. NEP89 quenched the two films, and PET-MAD relaxed them, and then, with every mass set to 25 u, melted the middle of the stack at 5000 K, held it at 3200 K for 4.5 ps, cooled it to 1400 K in 9 ps and then to 100 K, and relaxed it. r²SCAN at 500 eV (PAW, Γ point, dipole correction) then relaxed it for up to 12 steps, towards 0.12 eV/Å. Atoms tagged 0 stayed where the potentials put them, and those tagged 2 moved as one body. The undoped stacks' and crystalline oxides' values were calculated beforehand in the DFT code, with the same PAW files. A threshold shift is the vacuum step of a blank, which is the same stack with a layer of HfO₂, less this stack's.", "check_against_measurements": "This method missed its check: for six elements, differences between mean shifts were 0.32 V off, where 0.25 was allowed and predicting no change gives 0.44. That supports a large change's direction, and not its size. The other quantities are unchecked. No measured shift was compared for Ca. No measured shift was compared for Sn.", "limits": "There is no silicon channel, gate metal or fixed charge, and the layer was put at the interface by hand. The potentials have no explicit long-range electrostatics. PET-MAD's energies favour large dipoles more than r²SCAN's do, so it probably exaggerates differences between layers. The slab's free faces can set its gap. The melt's height is fixed by an assumed volume for each oxide, which the added thickness mostly repeats.", "note": "This is one small glass. Its step scatters from glass to glass by 0.6 to 1.2 V, depending on the layer, so only the mean of many is a prediction. A state's shares are as the DFT code divides it among the atoms, and another division would give other shares.", "zero_of_the_shifts": "The blank only adds HfO₂ to HfO₂, which should shift nothing, yet its vacuum step lies 0.26 ± 0.05 V from that of the stack with no layer, for an unknown cause. So the zero of these shifts is unsure by about that much, and those from the blank were mostly more negative than the measured ones.", "threshold_shift_of_all_cells_V": {"mean": -0.666, "standard_error": 0.08, "cells": 123, "mean_from_the_stack_with_no_layer": -0.394}, "r2SCAN": {"vacuum_step_hafnia_less_silica_eV": -0.454, "slab_gap_eV": 3.493, "highest_filled_state_shares": {"O": 0.95, "Si": 0.0, "Hf": 0.05, "Sn": 0.0, "Ca": 0.0}, "lowest_empty_state_shares": {"O": 0.57, "Si": 0.02, "Hf": 0.16, "Sn": 0.22, "Ca": 0.03}, "threshold_shift_V": -0.514, "largest_force_left_eV_per_angstrom": 0.087, "dopants": {"Ca": {"effective_coordination_number": 4.76, "oxygen_bond_angstrom": 2.381, "share_of_its_oxygens_on_Si": 0.81, "share_of_its_oxygens_on_Hf": 0.42}, "Sn": {"effective_coordination_number": 4.63, "oxygen_bond_angstrom": 2.012, "share_of_its_oxygens_on_Si": 0.33, "share_of_its_oxygens_on_Hf": 0.44}}, "Si_O_Si_bridges": 39, "oxygens_on_one_Si": 18, "O_O_bonds": 0}, "structure_from_the_learned_potentials": {"cell_angstrom": [10.5, 10.5, 29.0], "elements": "O O O Si O O Si O O Si Si Si O O Si Si O Si O Si O Si Si Si O O Si O Si O O O Si Si O O Si O O Si O O Si O O O O O O O O O O Si O Si Si O O Si O O O O O O O O Si O O O O Hf Hf O O O O O O O O Hf Hf O O Hf O O O Hf O O O O Hf Hf O O O O Hf O Hf O O O Hf O Hf Hf O O O O O Hf Hf Hf O O O Hf Hf O O Hf O Hf O O O Hf O Hf O O O O Hf O Hf O O Sn O Ca Ca Ca Sn O Ca O Ca O Ca O O O O O", "tags": "011011110011110001000010000011011101011110111101000011001110011110001010212112212221211212111111112222111222212212111221122122111222221121122211111111111111111111", "positions_angstrom": [[9.99, 1.163, 5.473], [5.869, 8.916, 10.675], [8.596, 2.678, 15.31], [6.334, 0.602, 7.263], [0.069, 8.777, 9.359], [7.743, 7.246, 12.515], [4.244, 5.48, 11.635], [1.67, 9.897, 11.079], [8.33, 4.993, 7.966], [7.31, 4.896, 9.23], [10.429, 2.482, 9.407], [5.518, 7.52, 9.88], [7.122, 0.63, 11.101], [10.299, 4.029, 9.725], [10.016, 8.405, 7.854], [2.273, 7.023, 7.083], [2.165, 5.665, 6.185], [8.778, 7.571, 11.363], [5.89, 4.426, 8.549], [10.462, 2.546, 6.262], [2.137, 4.033, 8.254], [7.879, 7.685, 6.04], [3.732, 5.843, 14.472], [8.198, 4.75, 6.349], [9.816, 9.944, 7.353], [5.176, 10.099, 6.711], [4.969, 8.501, 6.933], [7.59, 0.715, 6.245], [8.598, 1.291, 11.364], [9.222, 6.28, 10.461], [8.616, 7.689, 7.477], [2.509, 6.531, 15.303], [10.341, 5.134, 10.917], [0.107, 9.421, 10.854], [2.608, 6.528, 8.608], [6.72, 6.472, 9.631], [9.007, 10.452, 6.028], [10.035, 4.682, 12.383], [3.577, 4.562, 10.416], [7.048, 9.844, 10.107], [1.849, 1.459, 12.743], [3.49, 7.952, 6.489], [8.962, 3.905, 16.338], [10.272, 8.165, 11.841], [9.048, 1.821, 9.918], [0.39, 8.656, 16.604], [8.546, 9.016, 5.276], [7.513, 3.998, 10.509], [6.987, 0.029, 8.628], [0.841, 7.789, 7.132], [8.214, 6.169, 5.506], [1.482, 3.083, 5.902], [4.4, 6.929, 10.891], [1.133, 9.721, 15.615], [6.249, 7.796, 6.195], [5.566, 3.624, 7.15], [2.377, 5.16, 9.45], [3.242, 5.861, 12.893], [1.219, 1.812, 10.128], [2.477, 4.132, 6.67], [10.492, 2.224, 7.845], [5.439, 1.94, 13.278], [8.311, 8.846, 10.364], [3.728, 1.22, 11.109], [4.876, 6.998, 14.694], [5.664, 2.043, 7.463], [4.088, 3.887, 6.522], [4.992, 8.235, 8.522], [2.147, 1.014, 11.182], [6.736, 4.058, 6.102], [1.341, 5.7, 10.58], [9.41, 3.754, 5.919], [3.642, 0.311, 21.71], [8.835, 0.366, 19.633], [2.229, 5.568, 22.195], [5.093, 5.502, 19.854], [2.472, 8.912, 20.116], [8.85, 2.069, 23.674], [8.852, 9.065, 23.676], [2.566, 5.519, 19.967], [1.114, 0.318, 21.91], [6.365, 3.82, 21.91], [0.792, 9.069, 23.722], [3.962, 7.977, 16.29], [10.146, 0.318, 23.302], [2.716, 9.421, 15.836], [8.407, 2.163, 12.696], [2.23, 9.068, 22.195], [7.543, 0.26, 17.964], [8.851, 5.57, 23.677], [0.799, 9.587, 14.062], [6.575, 5.537, 18.433], [2.631, 2.132, 20.095], [10.093, 9.234, 19.628], [7.71, 7.336, 17.987], [5.981, 2.021, 16.153], [3.644, 3.901, 19.56], [7.08, 1.642, 14.416], [8.893, 7.312, 21.717], [3.6, 9.066, 23.668], [8.894, 0.314, 21.719], [0.792, 2.069, 23.723], [3.893, 7.199, 19.579], [8.994, 5.347, 15.663], [1.143, 8.688, 18.502], [6.366, 0.32, 21.909], [3.641, 3.815, 21.712], [1.113, 3.818, 21.907], [4.894, 7.318, 23.297], [7.764, 5.73, 20.009], [7.482, 9.069, 22.203], [2.228, 2.069, 22.194], [7.612, 9.05, 20.023], [6.04, 2.068, 23.723], [7.575, 10.36, 14.297], [2.716, 3.268, 17.704], [7.531, 1.954, 20.001], [4.893, 0.317, 23.295], [10.146, 3.818, 23.301], [1.052, 1.951, 17.566], [10.193, 1.525, 18.864], [1.115, 7.317, 21.909], [6.367, 7.32, 21.912], [6.669, 2.125, 18.17], [4.894, 3.818, 23.296], [6.04, 5.568, 23.724], [7.791, 3.898, 17.578], [6.464, 8.963, 18.074], [4.275, 4.455, 15.03], [7.48, 2.069, 22.202], [3.599, 2.066, 23.665], [3.6, 5.569, 23.667], [0.793, 5.567, 23.721], [10.146, 7.317, 23.301], [4.918, 1.432, 18.776], [8.956, 7.398, 19.62], [3.643, 7.314, 21.71], [5.577, 9.166, 16.324], [0.093, 6.898, 18.651], [8.891, 3.816, 21.719], [7.481, 5.569, 22.204], [6.04, 9.07, 23.723], [3.523, 0.284, 19.594], [4.864, 9.129, 19.294], [5.237, 3.875, 18.0], [3.711, 0.976, 13.526], [5.212, 7.012, 17.838], [2.249, 8.301, 12.916], [0.428, 6.189, 16.45], [10.347, 1.221, 13.89], [4.208, 2.997, 16.333], [9.785, 0.174, 11.611], [7.848, 4.879, 12.715], [10.481, 3.578, 16.9], [5.502, 2.726, 11.032], [0.605, 0.745, 16.02], [6.237, 8.66, 13.734], [2.738, 7.49, 17.927], [3.126, 1.738, 15.279], [4.073, 9.573, 13.344], [2.054, 0.155, 18.231], [5.508, 4.724, 12.184]]}, "structure_after_r2SCAN": {"cell_angstrom": [10.5, 10.5, 29.0], "elements": "O O O Si O O Si O O Si Si Si O O Si Si O Si O Si O Si Si Si O O Si O Si O O O Si Si O O Si O O Si O O Si O O O O O O O O O O Si O Si Si O O Si O O O O O O O O Si O O O O Hf Hf O O O O O O O O Hf Hf O O Hf O O O Hf O O O O Hf Hf O O O O Hf O Hf O O O Hf O Hf Hf O O O O O Hf Hf Hf O O O Hf Hf O O Hf O Hf O O O Hf O Hf O O O O Hf O Hf O O Sn O Ca Ca Ca Sn O Ca O Ca O Ca O O O O O", "tags": "011011110011110001000010000011011101011110111101000011001110011110001010212112212221211212111111112222111222212212111221122122111222221121122211111111111111111111", "positions_angstrom": [[9.99, 1.163, 5.473], [5.874, 8.911, 10.668], [8.783, 2.125, 15.382], [6.334, 0.602, 7.263], [0.078, 8.754, 9.346], [7.783, 7.117, 12.459], [4.292, 5.388, 11.581], [1.738, 9.808, 11.016], [8.33, 4.993, 7.966], [7.31, 4.896, 9.23], [10.499, 2.451, 9.41], [5.517, 7.516, 9.884], [7.207, 0.598, 11.088], [10.395, 3.989, 9.765], [10.016, 8.405, 7.854], [2.273, 7.023, 7.083], [2.165, 5.665, 6.185], [8.799, 7.504, 11.31], [5.89, 4.426, 8.549], [10.462, 2.546, 6.262], [2.137, 4.033, 8.254], [7.879, 7.685, 6.04], [3.807, 5.495, 14.387], [8.198, 4.75, 6.349], [9.816, 9.944, 7.353], [5.176, 10.099, 6.711], [4.969, 8.501, 6.933], [7.59, 0.715, 6.245], [8.692, 1.227, 11.368], [9.267, 6.26, 10.351], [8.616, 7.689, 7.477], [2.634, 6.099, 15.327], [10.38, 5.152, 10.895], [0.166, 9.347, 10.848], [2.608, 6.528, 8.608], [6.714, 6.464, 9.629], [9.007, 10.452, 6.028], [10.073, 4.779, 12.379], [3.614, 4.528, 10.344], [7.072, 9.816, 10.1], [1.908, 1.324, 12.705], [3.49, 7.952, 6.489], [9.101, 3.436, 16.306], [10.288, 8.088, 11.804], [9.132, 1.784, 9.937], [0.552, 8.301, 16.478], [8.546, 9.016, 5.276], [7.566, 3.974, 10.481], [6.987, 0.029, 8.628], [0.841, 7.789, 7.132], [8.214, 6.169, 5.506], [1.482, 3.083, 5.902], [4.417, 6.894, 10.922], [1.34, 9.389, 15.544], [6.249, 7.796, 6.195], [5.566, 3.624, 7.15], [2.391, 5.154, 9.439], [3.248, 5.619, 12.833], [1.298, 1.741, 10.073], [2.477, 4.132, 6.67], [10.492, 2.224, 7.845], [5.567, 1.796, 13.177], [8.31, 8.791, 10.341], [3.786, 1.141, 11.076], [4.938, 6.669, 14.562], [5.664, 2.043, 7.463], [4.088, 3.887, 6.522], [4.992, 8.235, 8.522], [2.194, 0.931, 11.142], [6.736, 4.058, 6.102], [1.389, 5.717, 10.59], [9.41, 3.754, 5.919], [3.754, -0.144, 21.601], [8.938, -0.083, 19.534], [2.341, 5.112, 22.086], [5.207, 5.066, 19.764], [2.582, 8.466, 20.01], [8.962, 1.614, 23.566], [8.964, 8.61, 23.567], [2.673, 5.078, 19.86], [1.226, -0.137, 21.801], [6.477, 3.364, 21.801], [0.904, 8.614, 23.613], [4.079, 7.549, 16.244], [10.258, -0.138, 23.193], [2.912, 9.039, 15.764], [8.526, 2.099, 12.7], [2.342, 8.612, 22.086], [7.666, -0.192, 17.851], [8.963, 5.114, 23.568], [1.017, 9.324, 13.98], [6.699, 5.094, 18.346], [2.71, 1.694, 19.952], [10.193, 8.787, 19.516], [7.843, 6.878, 17.867], [6.091, 1.656, 16.036], [3.765, 3.482, 19.465], [7.206, 1.39, 14.31], [9.005, 6.857, 21.609], [3.712, 8.61, 23.559], [9.006, -0.142, 21.61], [0.904, 1.614, 23.614], [4.001, 6.761, 19.488], [9.058, 4.822, 15.51], [1.251, 8.263, 18.392], [6.478, -0.135, 21.801], [3.752, 3.36, 21.603], [1.224, 3.362, 21.798], [5.005, 6.862, 23.188], [7.884, 5.282, 19.908], [7.594, 8.614, 22.094], [2.34, 1.614, 22.086], [7.713, 8.585, 19.909], [6.152, 1.613, 23.614], [7.684, 10.125, 14.07], [2.861, 2.887, 17.608], [7.623, 1.494, 19.892], [5.005, -0.138, 23.186], [10.258, 3.362, 23.192], [1.203, 1.564, 17.582], [10.295, 1.092, 18.81], [1.227, 6.862, 21.8], [6.479, 6.864, 21.803], [6.784, 1.66, 18.06], [5.005, 3.362, 23.187], [6.152, 5.112, 23.615], [7.917, 3.464, 17.518], [6.596, 8.509, 17.976], [4.4, 4.1, 14.894], [7.592, 1.614, 22.093], [3.71, 1.611, 23.556], [3.712, 5.114, 23.558], [0.905, 5.112, 23.613], [10.258, 6.862, 23.192], [5.033, 0.983, 18.659], [9.072, 6.948, 19.512], [3.754, 6.858, 21.601], [5.746, 8.703, 16.206], [0.189, 6.477, 18.495], [9.003, 3.361, 21.61], [7.593, 5.113, 22.095], [6.152, 8.615, 23.614], [3.64, -0.157, 19.492], [4.969, 8.692, 19.163], [5.361, 3.448, 17.906], [3.843, 0.803, 13.358], [5.334, 6.582, 17.758], [2.436, 8.108, 12.725], [0.494, 5.778, 16.308], [10.454, 0.894, 13.927], [4.336, 2.652, 16.226], [9.864, 0.097, 11.603], [7.922, 4.786, 12.792], [10.622, 3.207, 16.89], [5.609, 2.653, 10.988], [0.808, 0.4, 15.992], [6.277, 8.437, 13.745], [2.844, 7.063, 17.851], [3.277, 1.415, 15.155], [4.199, 9.404, 13.186], [2.169, -0.28, 18.147], [5.564, 4.642, 12.118]]}, "run_times": ["melt and quench of 2 cells with the learned potential PET-MAD, 64 runs (162 atoms): 1,901 to 6,134 s each on 4 vCPUs (AMD EPYC, Intel Xeon).", "r²SCAN relaxation, 128 runs (162 atoms): 123 to 1,045 s each on 16 vCPUs (AMD EPYC, Intel Xeon).", "HSE06 single point, 4 runs (162 atoms): 644 to 1,051 s each on 16 vCPUs (Intel Xeon)."]}